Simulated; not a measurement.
{"formula": "Rb3Sc2PuSe6", "space_group": "C2/m", "property": "refractive index and optical absorption", "method": {"name": "r²SCAN+rVV10 by independent particles, moved to HSE06's gap, without excitons, local fields, phonons or spin–orbit coupling", "program": "dft", "known_error": "We have no test on magnets, and in our tests on 54 other crystals with direct gaps over 1.2 eV, it missed the refractive index measured below the gap by 3% on average."}, "notes": ["Spin–orbit coupling, which is left out, splits a partly filled f shell, and may change the gap and this spectrum markedly.", "The onsets share the error of HSE06's gap. We have no test on such magnets, and in our tests on four magnetic dioxides of actinides HSE06 missed the measured gap by 0.3 eV on average.", "Coordinates of k are in the reciprocal axes of the conventional cell.", "The remaining notes are on the crystal's structure and ground state.", "A partly filled 5f shell has several states in r²SCAN, and a calculation can end in one that is up to 0.1 eV per atom above the lowest, with another gap and another ranking of the magnetic orders.", "r²SCAN puts the filled 5f levels of plutonium too high and the empty ones too low, so the real gap may be much wider than r²SCAN's.", "With spin–orbit coupling a gap in r²SCAN+rVV10 is usually too narrow, so it needn't be nearer the real one than the gap without.", "r²SCAN+rVV10 can choose the wrong magnetic order, or give one to a crystal that really has none."], "caution": "Some of these results are doubtful; see the notes after them.", "structure": {"cell": {"a": 7.097, "b": 12.36, "c": 8.2, "beta": 106.92}, "sites": [["Rb", "2a", 0, 0, 0], ["Rb", "4g", 0, 0.3376, 0], ["Sc", "4h", 0, 0.1671, 0.5], ["Pu", "2d", 0, 0.5, 0.5], ["Se", "4i", 0.2132, 0, 0.6901], ["Se", "8j", 0.2388, 0.3244, 0.6917]], "relaxed_in": "r²SCAN+rVV10", "starting_structure": "a calculated one from the Alexandria database"}, "values": {"refractive_index_at_long_wavelengths": 2.24, "electronic_permittivity": 5.02, "refractive_index_at_589_nm": 2.36, "refractive_index_at_589_nm_by_polarisation": {"nearly perpendicular to the ab plane": 2.21, "at 3° from a": 2.43, "along b": 2.44}, "birefringence_at_long_wavelengths": 0.166, "birefringence_at_589_nm": 0.227, "abbe_number": null, "onset_of_direct_absorption_at_1_per_μm_eV": 2.74, "onset_above_band_gap_eV": 0.75, "onset_of_direct_absorption_at_10_per_μm_eV": 3.53, "direct_absorption_at_589_nm_per_μm": 0, "efficiency_of_an_ideal_solar_cell_0.5_μm_thick_by_direct_absorption_percent": 5.1}, "ground_state": {"method": "r²SCAN+rVV10", "program": "dft", "energy_above_hull_meV_per_atom": 10, "magnetic_order": "ferromagnetic", "kind_of_order_is_decided_in_this_method": false}, "notes_on_the_results": {"notes": ["Every transition is moved up by 1.68 eV, which makes the least direct gap 2.63 eV, as in HSE06. The band gap in HSE06 is 1.99 eV, and without phonons nothing is absorbed between the two.", "The transition across r²SCAN+rVV10's least direct gap, at the zone-boundary point k = (0, 1, 0.5), is forbidden or nearly so: its Kane energy 2|p|²/m is under 0.01 eV. The first transition at that point whose mean Kane energy is 1 eV or more lies 2.28 eV higher.", "Some polarisation reaches 1 per μm at 2.71 eV, and at 3.10 eV all of them do, a spread of 0.39 eV. The first polarisation lies along b and the last nearly perpendicular to the ab plane, 90° apart. In between, the strongest absorption falls back to 1.3 per μm, at 2.80 eV.", "Up to 10 eV, the mean ε₂, smoothed by 0.1 eV, has peaks of 7.0 at 4.9 eV, 6.1 at 6.3 eV and 5.9 at 9.2 eV.", "The mean index rises by 0.1157 from 656 to 486 nm, for an Abbe number of 11.8, which doesn't count, since the crystal absorbs at or near those wavelengths.", "Sunlight (AM1.5G) offers 14.8 mA/cm² above the band gap of 1.99 eV, of which a film 500 nm thick on a mirror, with no reflection at its front, absorbs 3.3 by direct transitions. With only the radiative loss of a perfect absorber with that gap, a film's efficiency would be 5.1%. With so indirect a gap a real film also absorbs with a phonon's help, as silicon does, and could be far more efficient. That is as uncertain as the absorption near the edge.", "The shift exceeds the gap that it corrects, so the strength of the absorption near the edge is uncertain. Where that absorption is strong, the index is uncertain too, even at long wavelengths. In a magnet one shift for all transitions is crude, and those within an ion's own shell, which colour many such crystals, are missing. With Pu, spin–orbit coupling could lower the edge by anything from almost nothing to about 1.2 eV, and no value from this spectrum is corrected for that. If p, d or f levels of Pu form a band edge, spin–orbit coupling mixes them, which can brighten a weak or forbidden transition, though not one that parity forbids, and can shrink the spread between polarisations. r²SCAN+rVV10 misplaces the f levels of Pu, so the transitions from or to them are unreliable.", "The remaining notes are on the crystal's structure and ground state.", "The ground state's moments on plutonium are the spins alone, without the orbital moments that spin–orbit coupling brings. The real moments on plutonium, and their order, may be quite different, or they may vanish.", "The magnetic order is undecided, since the lowest states are too close to rank with confidence. The spins lie 7.1 Å or more apart and hardly couple, so they would be paramagnetic at all but the lowest temperatures.", "The gap depends on the order: in r²SCAN+rVV10 and on the same k-points, another state, with opposed spins and no net moment, has a gap that is 0.09 eV wider."]}, "run_times": {"this_property": ["HSE06 single point with band energies, 2 runs (12 atoms, 3×3×3 k-mesh, bands at 7 k-points, spin-polarised): 5.9 to 28 min each on 16 vCPUs (Intel Xeon).", "PBEsol+U single point, 2 runs (12 atoms, 8 k-points, spin-polarised): 18 to 23 s each on 4 vCPUs (Intel Xeon).", "PBEsol+U search for the lowest filling of the orbitals (12 atoms, 8 k-points, spin-polarised, light settings): 2.9 min on 4 vCPUs (Intel Xeon).", "r²SCAN+rVV10 single point with independent-particle optics, 2 runs (12 atoms, 144 k-points, spin-polarised): 63 s (1 k-point for the optics, 42 empty bands) and 11 min (84 empty bands, k·p interpolation between the k-points) on 16 vCPUs (AMD EPYC).", "Together these used 13 vCPU-hours."]}}